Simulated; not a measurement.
{"formula": "Sr2CaWO6", "space_group": "Pmmn", "property": "lattice thermal conductivity", "of": {"temperature_K": 300}, "method": {"name": "harmonic phonons by finite displacements in r²SCAN", "program": "Our DFT code for the forces and phonopy 4.13 for the interpolation, with our own scripts for the force constants and sums", "known_error": "In our tests of r²SCAN, 11 of 136 crystals with a measured structure had an imaginary mode, and in 7 crystals whose lowest mode was at 20i to 73i cm⁻¹, VASP's lay within 9 cm⁻¹ of it."}, "notes": ["The values leave out spin–orbit coupling.", "The remaining notes are on the crystal's structure and ground state.", "A real form can lie above another if it is made at high pressure or temperature. DFT can also misrank two forms, as r²SCAN puts rutile above anatase, and hcp Co above bcc.", "In a wide-gap oxide of Ti, V, Nb, Ta, Mo or W, the gap in r²SCAN is typically 0 to 15% below the measured edge of absorption, by our tests."], "caution": "Some of these results are doubtful; see the notes after them.", "values": {"conductivity_W_per_m_K": null}, "structure": {"origin_choice": 2, "cell": {"a": 5.78, "b": 8.243, "c": 5.98}, "sites": [["Sr", "4e", 0.25, 0.0115, 0.2105], ["Ca", "2a", 0.25, 0.25, 0.731], ["W", "2b", 0.25, 0.75, 0.7589], ["O", "4e", 0.25, 0.5186, 0.7777], ["O", "4f", 0.5089, 0.25, 0.4519], ["O", "4f", 0.5191, 0.25, 0.0019]], "relaxed_in": "r²SCAN", "starting_structure": "a calculated one from the Materials Project"}, "ground_state": {"method": "r²SCAN", "program": "our DFT code", "energy_above_hull_meV_per_atom": 65, "magnetic_order": "none"}, "notes_on_the_results": {"notes": ["No conductivity was calculated, since the Boltzmann equation needs every phonon to be real.", "There are imaginary modes at 8 of the 8 wavevectors that were calculated. The lowest calculated mode is 168i cm⁻¹ at Γ. It has 100% of its kinetic energy on O. O moves furthest. So the crystal would distort at 0 K, unless zero-point motion prevents it. Heat can make such a structure stable, which harmonic phonons can't show.", "The remaining notes are on the crystal's structure and ground state.", "The crystal's relaxation began in space group Pmm2 with 20 atoms in the primitive cell, and ended within 0.03 Å of the higher symmetry of space group Pmmn.", "The crystal lies 65 meV per atom above another structure of this formula, a measured one (COD 2104688) in space group P2_1/c."]}, "run_times": {"this_property": ["Our DFT code, r²SCAN single point (20 atoms, 64 k-points): 22 s on 4 vCPUs (AMD EPYC).", "Our DFT code, r²SCAN single point, 82 runs: from 10 s (20 atoms, 64 k-points) to 29 s (40 atoms, 32 k-points) on 16 vCPUs (AMD EPYC), summing to 28 min.", "Our DFT code, r²SCAN DFPT permittivity and Born charges with their ground state (20 atoms, 36 k-points, further k-points of its own for the field's response): 18 s on 16 vCPUs (AMD EPYC).", "phonopy, phonon spectrum and thermal properties from given force constants (20 atoms): 9 s on 4 vCPUs (Intel Xeon).", "phonopy, phonon density of states from given force constants (20 atoms): 2 s on 4 vCPUs (Intel Xeon).", "Together these used 7.7 vCPU-hours."]}}